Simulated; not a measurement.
{"formula": "La4ZnGaO", "space_group": "Cmcm", "property": "electric field gradients and quadrupole couplings", "method": {"name": "r²SCAN", "program": "dft", "known_error": "In our tests on 74 crystals, 83 quadrupole couplings of various elements lay typically 10% from the measured ones, and within 25% four times in five, though small ones can be far off."}, "notes": ["The gradients are for atoms at rest. Vzz is the tensor's principal value of largest size. A coupling is the size of eQVzz/h, for the isotope's tabulated quadrupole moment Q (Stone, IAEA, INDC(NDS)-0833, 2021). A site's number counts its element's sites in the structure's order."], "caution": "Some of these results are doubtful; see the notes after them.", "structure": {"cell": {"a": 7.142, "b": 14.93, "c": 7.141}, "sites": [["La", "4c", 0, 0.0704, 0.25], ["La", "4c", 0, 0.4275, 0.25], ["La", "8d", 0.25, 0.25, 0], ["Zn", "4c", 0, 0.8732, 0.25], ["Ga", "4c", 0, 0.6281, 0.25], ["O", "4c", 0, 0.248, 0.25]], "relaxed_in": "r²SCAN", "starting_structure": "a calculated one from the Alexandria database"}, "values": {"sites": {"La1": {"Vzz_1e21_V_per_m2": -0.4, "asymmetry": 0.32, "isotope": "139La", "quadrupole_coupling_size_MHz": 1.98, "highest_NQR_line_MHz": 0.42}, "La2": {"Vzz_1e21_V_per_m2": -1.77, "asymmetry": 0.12, "isotope": "139La", "quadrupole_coupling_size_MHz": 8.81, "highest_NQR_line_MHz": 1.89}, "La3": {"Vzz_1e21_V_per_m2": 9.85, "asymmetry": 0.7, "isotope": "139La", "quadrupole_coupling_size_MHz": 49.1, "highest_NQR_line_MHz": 9.97}, "Zn": {"Vzz_1e21_V_per_m2": 7.84, "asymmetry": 0.0, "isotope": "67Zn", "quadrupole_coupling_size_MHz": 23.1, "highest_NQR_line_MHz": 6.94}, "Ga": {"Vzz_1e21_V_per_m2": 3.43, "asymmetry": 0.01, "Vzz_axis": "along b (towards a neighbouring La)", "isotope": "69Ga", "quadrupole_coupling_size_MHz": 14.2, "highest_NQR_line_MHz": 7.08}, "O": {"Vzz_1e21_V_per_m2": 2.65, "asymmetry": 0.0, "isotope": "17O", "quadrupole_coupling_size_MHz": 1.64, "highest_NQR_line_MHz": 0.493}}}, "ground_state": {"method": "r²SCAN", "program": "dft", "energy_above_hull_meV_per_atom": 73, "magnetic_order": "none"}, "notes_on_the_results": {"notes": ["By Löwdin's projections, Ga's p orbital along the axis of Vzz holds 0.78 electrons, and the two across it 0.87 each on average. These counts move charge from anions to cations, so they compare only between sites with like neighbours, and to about 0.03 electron. In our tests an imbalance of under 0.2 electron followed the gradient poorly.", "At La1, La2, La3, Zn and O, a coarser mesh of k-points may change the gradient by up to a quarter, or by 0.04 × 10²¹ V/m² where it is small."]}, "run_times": {"this_property": ["r²SCAN single point with electric field gradients, 2 runs (14 atoms): 29 s (256 k-points) and 41 s (640 k-points) on 16 vCPUs (Intel Xeon).", "r²SCAN single point (14 atoms, 256 k-points): 28 s on 16 vCPUs (Intel Xeon).", "Together these used 26 vCPU-minutes."]}}